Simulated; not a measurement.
{"material": "Rh(111) on Ta₂O₅(110) (B-type pentoxide structure)", "family": "metal films on oxides and halides", "design": {"metal": "Rh(111)", "substrate": "Ta2O5(110)"}, "interface": "Rh(111) on Ta₂O₅(110) (B-type pentoxide structure)", "metal_structure": "fcc", "model": "A clean film on a clean face, at 0 K. It is strained to a common cell with at least six of its atoms to a layer, and never to a smaller one or a multiple of that, even where the two lattices match, so it usually meets the face at many different sites. The work of adhesion is the work to part them, or twice the metal's surface energy if that is less. The contact angle follows from it by the Young–Dupré equation.", "method": "r²SCAN+rVV10 with PAW at 450 eV, in the DFT code. The learned potential PET-MAD searched for the face's reconstruction and the film's placing, and DFT relaxed the lowest that it found, with the ceramic's lower half held and the film's outer layers rigid. There is no dipole correction. Each material's crystal and surface energy, and an insulator's band edges, were calculated once beforehand, and aren't among this design's timed runs.", "check_against_measurements": {"summary": "The work of adhesion was compared with published wetting, mostly read at second hand (Harding 1970, Ogino 1973, Li 1992, Gladkikh 2015, and others). Nearly all is of liquid drops, whose works were divided by 0.78, the median ratio of the liquids' measured tensions to the calculated surface energies. On 46 pairs, changes were 0.73 J/m² off, against 0.84 for predicting none, but changes of substrate alone were no better than predicting none, and Fe, Co and Ni on silica came out about 1 J/m² too low. So the least change is supported only for a change of metal. A single contact angle, fitted to all pairs, does better, at 0.60. Pairs that reacted in the laboratory were left out, though some are allowed here, such as Ti on MgO. The angle was not scored, and the height and the barrier are unchecked. Three pairs that were found later, on Y₂O₃ and BaTiO₃, were missed by 0.4 to 0.6 J/m², and leave those figures nearly as they are. Only 16 of the listed crystals were compared, so the rest are unchecked, as are films of Sb, Bi and compounds.", "properties": {"work of adhesion": {"bar": "missed, with an error in a change of 0.73 J/m² where at most 0.45 was allowed, and 73% of signs right where 80% were needed", "least_change_taken_as_resolved": "0.8 J/m²"}}, "failed": {"a work of adhesion's change between two substrates": "an error in a change of 0.68 J/m², against a bar of 0.45 and 0.60 for predicting no change"}}, "warnings": ["There is no Hubbard U, and no spin unless the metal is a magnet, so electrons that pass to the oxide's cations are poorly described."], "work_of_adhesion_J_per_m2": 1.46, "work_to_part_J_per_m2": 1.46, "work_to_part_before_sides_relax_J_per_m2": 1.89, "work_to_part_by_PET_MAD_J_per_m2": 0.88, "given_back_as_sides_relax_J_per_m2": {"film": 0.05, "ceramic": 0.37}, "contact_angle_degrees": 117, "metal_surface_energy_J_per_m2": 2.67, "ceramic_surface_energy_mean_of_both_faces_J_per_m2": 1.43, "first_layer_above_highest_ceramic_atom_angstrom": 2.09, "first_layer_to_nearest_ceramic_atom": {"Rh–O": {"least_angstrom": 2.09, "mean_angstrom": 2.78, "film_atoms": 6, "film_atoms_near_the_least": 2, "near_means_within_angstrom": 0.35}, "Rh–Ta": {"least_angstrom": 2.75, "mean_angstrom": 3.36, "film_atoms": 6, "film_atoms_near_the_least": 3, "near_means_within_angstrom": 0.35}}, "in_the_top_angstrom_of_a_cell_of_the_bare_face": "2 O and 1 Ta", "area_angstrom2": 36.7, "film_principal_strains": [0.0315, -0.0465], "angle_as_laid_between_film_shortest_in_plane_bond_and_face_shortest_repeat_degrees": 0.0, "k_mesh": [5, 4, 1], "electron_barrier_with_HSE06_edges_eV": 2.18, "ceramic_HSE06_gap_on_its_mesh_eV": 4.79, "barrier_range_over_the_middle_atoms_eV": 0.73, "barrier_definition": "The bulk's HSE06 conduction edge, lined up on the electrostatic potential at the slab's middle atoms, less the slab's r²SCAN+rVV10 Fermi level. The range is the span of those atoms' line-ups. That span is between single sites of a thin, relaxed slab, and isn't the mean's error. In 173 test designs the innermost atoms alone moved the mean by at most about 0.25 eV.", "bulk_HSE06_and_r2SCAN_edges_seconds_on_16_CPUs": 100, "crystals": ["Ta₂O₅ is indexed in C2/c, with a = 12.782 Å, b = 4.846 Å, c = 5.512 Å, β = 104.2°, as DFT relaxed it. It started from the Crystallography Open Database's entry 1528678, of Nb2O5, which PET-MAD relaxed first."], "structure_relaxed_by_PET_MAD": {"cell_angstrom": [[5.512, 0.0, 0.0], [-1.569, 6.652, 0.0], [0.0, 0.0, 28.019]], "elements": ["O", "Ta", "O", "O", "O", "Ta", "O", "O", "Ta", "O", "O", "O", "Ta", "O", "O", "Ta", "O", "O", "O", "Ta", "O", "O", "Ta", "O", "O", "O", "Ta", "O", "Rh", "Rh", "Rh", "Rh", "Rh", "Rh", "Rh", "Rh", "Rh", "Rh", "Rh", "Rh", "Rh", "Rh", "Rh", "Rh", "Rh", "Rh", "Rh", "Rh", "Rh", "Rh", "Rh", "Rh"], "positions_angstrom": [[-0.274, 4.627, 5.5], [0.214, 2.833, 6.097], [0.276, 0.993, 5.628], [2.724, 0.576, 6.55], [1.899, 3.075, 6.663], [-0.492, 6.116, 6.748], [4.558, 2.713, 7.479], [3.505, 5.5, 7.644], [2.895, 1.831, 7.968], [0.696, 5.204, 8.106], [1.092, 0.964, 8.439], [3.882, 0.627, 9.082], [2.202, 5.169, 9.203], [2.566, 3.295, 9.241], [-0.152, 2.992, 10.254], [0.128, 1.16, 10.194], [3.995, 5.614, 10.29], [1.286, 5.335, 10.956], [1.712, 1.144, 11.195], [-0.554, 4.472, 11.494], [4.448, 0.834, 11.727], [3.429, 3.598, 12.247], [2.83, 0.225, 12.465], [0.597, 3.33, 12.87], [-0.347, 5.775, 12.862], [2.168, 5.531, 13.749], [2.201, 3.566, 13.65], [2.57, 1.538, 13.871], [2.126, 5.605, 15.844], [4.873, 5.609, 15.949], [3.438, 7.842, 16.007], [3.587, 3.406, 16.054], [6.204, 7.846, 15.921], [6.262, 3.391, 16.057], [2.158, 4.104, 18.16], [4.924, 4.118, 18.222], [3.477, 6.304, 18.131], [2.052, 8.525, 18.184], [6.258, 6.316, 18.089], [4.818, 8.509, 18.16], [2.23, 2.571, 20.331], [4.986, 2.571, 20.331], [3.544, 4.788, 20.331], [2.103, 7.006, 20.331], [6.3, 4.788, 20.331], [4.859, 7.006, 20.331], [2.145, 5.527, 22.518], [4.901, 5.527, 22.518], [3.46, 7.745, 22.518], [3.587, 3.31, 22.518], [6.216, 7.745, 22.518], [6.343, 3.31, 22.518]]}, "structure_relaxed_by_DFT": {"cell_angstrom": [[5.512, 0.0, 0.0], [-1.569, 6.652, 0.0], [0.0, 0.0, 28.019]], "elements": ["O", "Ta", "O", "O", "O", "Ta", "O", "O", "Ta", "O", "O", "O", "Ta", "O", "O", "Ta", "O", "O", "O", "Ta", "O", "O", "Ta", "O", "O", "O", "Ta", "O", "Rh", "Rh", "Rh", "Rh", "Rh", "Rh", "Rh", "Rh", "Rh", "Rh", "Rh", "Rh", "Rh", "Rh", "Rh", "Rh", "Rh", "Rh", "Rh", "Rh", "Rh", "Rh", "Rh", "Rh"], "positions_angstrom": [[-0.274, 4.627, 5.5], [0.214, 2.833, 6.097], [0.276, 0.993, 5.628], [2.724, 0.576, 6.55], [1.899, 3.075, 6.663], [-0.492, 6.116, 6.748], [4.558, 2.713, 7.479], [3.505, 5.5, 7.644], [2.895, 1.831, 7.968], [0.696, 5.204, 8.106], [1.092, 0.964, 8.439], [3.882, 0.627, 9.082], [2.202, 5.169, 9.203], [2.566, 3.295, 9.241], [-0.149, 2.992, 10.225], [0.117, 1.156, 10.191], [3.989, 5.611, 10.284], [1.276, 5.329, 10.942], [1.696, 1.121, 11.186], [-0.567, 4.45, 11.495], [4.428, 0.838, 11.712], [3.408, 3.573, 12.186], [2.828, 0.19, 12.453], [0.551, 3.313, 12.842], [-0.374, 5.762, 12.863], [2.154, 5.502, 13.7], [2.177, 3.53, 13.592], [2.536, 1.532, 13.811], [2.123, 5.635, 15.796], [4.863, 5.643, 15.887], [3.431, 7.873, 15.934], [3.589, 3.44, 15.949], [6.198, 7.878, 15.858], [6.244, 3.425, 15.954], [2.162, 4.129, 18.083], [4.923, 4.145, 18.146], [3.476, 6.338, 18.053], [2.043, 8.563, 18.101], [6.249, 6.343, 18.028], [4.812, 8.553, 18.091], [2.235, 2.602, 20.247], [4.991, 2.602, 20.247], [3.549, 4.82, 20.247], [2.108, 7.037, 20.247], [6.305, 4.82, 20.247], [4.864, 7.037, 20.247], [2.15, 5.559, 22.434], [4.906, 5.559, 22.434], [3.465, 7.776, 22.434], [3.592, 3.341, 22.434], [6.221, 7.776, 22.434], [6.348, 3.341, 22.434]]}, "run_times": ["search of a film's placings with PET-MAD (52 atoms): 77 s on 16 vCPUs (AMD EPYC).", "r²SCAN+rVV10 relaxation of a slab, 5 runs (24 to 52 atoms): 25 to 105 s each on 16 vCPUs (AMD EPYC, Intel Xeon).", "r²SCAN+rVV10 levels of a slab (52 atoms): 41 s on 16 vCPUs (Intel Xeon)."]}